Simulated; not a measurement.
{"formula": "C22H24N4O4Zn", "space_group": "P-1", "property": "band gap", "method": {"name": "HSE06, without phonons or spin–orbit coupling, but for the values that name the coupling", "program": "dft", "known_error": "In our tests on 150 semiconductors to which it gave 1 to 4 eV, HSE06 missed the measured gap by 0.3 eV on average, and was up to about 1 eV too narrow in ionic ones."}, "notes": ["HSE06's band edges were sought on its k-mesh, at points where the ground state's bands lie at or near their edges, and where its own levels pointed to a narrower gap. So a place that symmetry doesn't fix is usually taken from those bands, and is only rough.", "Coordinates of k are in the reciprocal axes of the conventional cell."], "values": {"band_gap_eV": 2.87, "gap_type": "indirect, but nearly direct", "valence_top_at": "zone-boundary point k = (0, 0.5, 0)", "conduction_bottom_at": "zone-boundary point k = (0, 0, 0.5)", "least_direct_gap_eV": 2.89, "least_direct_gap_at": "near k = (0, 0.33, 0.33)", "band_gap_with_spin_orbit_eV": 2.87}, "structure": {"cell": {"a": 6.877, "b": 8.17, "c": 9.803, "alpha": 82.42, "beta": 73.13, "gamma": 75.07}, "sites": [["N", "2i", 0.0771, 0.0431, 0.4933], ["N", "2i", 0.2708, 0.8917, 0.8213], ["H", "2i", 0.0796, 0.6785, 0.4084], ["H", "2i", 0.0772, 0.4793, 0.3533], ["H", "2i", 0.0952, 0.7566, 0.7658], ["H", "2i", 0.162, 0.4688, 0.7777], ["H", "2i", 0.1966, 0.956, 0.2887], ["H", "2i", 0.2992, 0.5689, 0.2829], ["H", "2i", 0.3273, 0.3784, 0.0942], ["H", "2i", 0.3037, 0.2391, 0.5286], ["H", "2i", 0.35, 0.5, 0.9281], ["H", "2i", 0.3652, 0.6577, 0.5417], ["H", "2i", 0.471, 0.0169, 0.862], ["H", "2i", 0.5148, 0.2943, 0.9408], ["Zn", "1a", 0, 0, 0], ["C", "2i", 0.0409, 0.696, 0.2], ["C", "2i", 0.1145, 0.3577, 0.8369], ["C", "2i", 0.1287, 0.5972, 0.3184], ["C", "2i", 0.2018, 0.2901, 0.9511], ["C", "2i", 0.2113, 0.0284, 0.37], ["C", "2i", 0.2445, 0.7916, 0.734], ["C", "2i", 0.3566, 0.3727, 0.9793], ["C", "2i", 0.3956, 0.7379, 0.6093], ["C", "2i", 0.3915, 0.1019, 0.3382], ["C", "2i", 0.4216, 0.2061, 0.4293], ["C", "2i", 0.4506, 0.9405, 0.787], ["O", "2i", 0.1168, 0.8218, 0.1417], ["O", "2i", 0.164, 0.1614, 0.0329]], "relaxed_in": "r²SCAN+rVV10", "starting_structure": "a measured one from the Crystallography Open Database"}, "ground_state": {"method": "r²SCAN+rVV10", "program": "dft", "energy_above_hull_meV_per_atom": 207, "band_gap_eV": 1.86, "magnetic_order": "none"}, "notes_on_the_results": {"notes": ["Spin–orbit coupling doesn't change the gap in r²SCAN on this structure, and so is taken not to change HSE06's.", "The remaining notes are on the crystal's structure and ground state.", "Its volume ends 7% smaller than in the measured structure from which it began. The calculation leaves out thermal and zero-point expansion."]}, "run_times": {"this_property": ["HSE06 single point with band energies (55 atoms, 18 k-points, bands at 6 k-points): 26 s on 32 vCPUs (AMD EPYC).", "r²SCAN single point, 2 runs (55 atoms): 8 s (18 k-points) and 20 s (96 k-points) on 16 vCPUs (AMD EPYC).", "r²SCAN single point with band energies, 2 runs (55 atoms, 18 k-points): 11 s (bands at 30 k-points) and 22 s (bands at 92 k-points) on 16 vCPUs (AMD EPYC).", "r²SCAN+SOC single point with band energies (55 atoms, 18 k-points, with a search for the band edges over many further k-points): 30 s on 16 vCPUs (AMD EPYC).", "Together these used 38 vCPU-minutes.", "Of these, the runs added for a study of the band edges with spin–orbit coupling (methods run: r²SCAN, r²SCAN+SOC) used 24 vCPU-minutes.", "A calculation may also rest on runs that weren't added for it."]}}